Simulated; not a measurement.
{"formula": "Fe3Sb(PO4)4", "space_group": "Pm", "property": "relaxed structure and formation energy", "method": {"name": "r²SCAN+U (U = 2.5 eV on Fe)", "program": "dft", "known_error": "On oxides and halides with a U in our tests, it missed measured formation enthalpies by 0.03 eV per atom and volumes by 1% on average. Its competing phases and elements may have used any of our builds. Put on one zero, their energies agreed within 0.13 meV per atom in nine of ten, but about one magnetic run in fifty ended in another state."}, "notes": ["A learned potential took the relaxation's first steps, and DFT finished it. No distortion of lower symmetry was looked for, except any that an order of spins or orbitals brings, so the crystal may be unstable against one.", "The values with spin–orbit coupling rest on a further run, with no atom moved and the spins started along c. All the others leave it out.", "The hull is built from a list of measured and predicted phases of these elements, in the same method. Most of those were relaxed by a learned potential and then loosely by DFT, which in a few left the potential's cell as it was.", "The energies of the metals with a U, and of O₂, F₂ and Cl₂, each have a shift that is fitted to measured formation enthalpies.", "The states at the Fermi level are averaged over about 0.1 eV.", "A label such as Fe1 counts that element's sites, in the structure's order.", "The formation energy is relative to Fe's fitted energy, rhombohedral Sb, black P (measured enthalpies usually start from red P or else from white P, which lies higher) and O₂'s fitted energy.", "r²SCAN+U can choose the wrong magnetic order, or give one to a crystal that really has none."], "caution": "Some of these results are doubtful; see the notes after them.", "structure": {"cell": {"a": 4.868, "b": 5.973, "c": 9.956, "beta": 91.58}, "sites": [["Fe", "1a", 0, 0, 0], ["Fe", "1a", 0.391, 0, 0.5054], ["Fe", "1b", 0.5063, 0.5, 0.9547], ["Sb", "1b", 0.8834, 0.5, 0.4444], ["P", "1a", 0.5446, 0, 0.8254], ["P", "1a", 0.8392, 0, 0.3123], ["P", "1b", 0.0679, 0.5, 0.1276], ["P", "1b", 0.3242, 0.5, 0.6387], ["O", "1a", 0.1406, 0, 0.3468], ["O", "1a", 0.2385, 0, 0.8513], ["O", "1a", 0.5991, 0, 0.6774], ["O", "1a", 0.7892, 0, 0.1614], ["O", "1b", 0.1494, 0.5, 0.2775], ["O", "1b", 0.2901, 0.5, 0.7889], ["O", "1b", 0.6308, 0.5, 0.609], ["O", "1b", 0.7574, 0.5, 0.1088], ["O", "2c", 0.204, 0.2987, 0.0548], ["O", "2c", 0.1702, 0.3011, 0.5668], ["O", "2c", 0.6927, 0.2014, 0.8999], ["O", "2c", 0.6844, 0.199, 0.3817]], "relaxed_in": "r²SCAN+U (U = 2.5 eV on Fe)", "before_relaxation": {"source": "a calculated one from the Materials Project", "space_group": "Pm", "cell": {"a": 4.959, "b": 6.095, "c": 10.136, "beta": 91.35}, "sites": [["Fe", "1a", 0, 0, 0], ["Fe", "1a", 0.4371, 0, 0.5041], ["Fe", "1b", 0.5051, 0.5, 0.9551], ["Sb", "1b", 0.9305, 0.5, 0.4469], ["P", "1a", 0.5456, 0, 0.8302], ["P", "1a", 0.8897, 0, 0.3167], ["P", "1b", 0.0624, 0.5, 0.1223], ["P", "1b", 0.3728, 0.5, 0.6353], ["O", "1a", 0.1905, 0, 0.3436], ["O", "1a", 0.2417, 0, 0.8543], ["O", "1a", 0.6079, 0, 0.6849], ["O", "1a", 0.8215, 0, 0.1689], ["O", "1b", 0.1527, 0.5, 0.2696], ["O", "1b", 0.3225, 0.5, 0.783], ["O", "1b", 0.6793, 0.5, 0.6127], ["O", "1b", 0.7544, 0.5, 0.107], ["O", "2c", 0.1973, 0.3021, 0.0493], ["O", "2c", 0.2242, 0.3039, 0.5612], ["O", "2c", 0.6905, 0.1984, 0.9054], ["O", "2c", 0.7397, 0.1961, 0.3893]]}}, "values": {"formation_energy_eV_per_atom": -2.103, "energy_above_hull_meV_per_atom": 76, "band_gap_eV": 0.0, "states_at_fermi_level_per_eV_per_atom": 0.11, "unenhanced_sommerfeld_coefficient_mJ_per_K2_per_mol_of_atoms": 0.26, "density_g_per_cm3": 3.84, "volume_Å3_per_atom": 12.06, "magnetic_order": "antiferromagnetic", "kind_of_order_is_decided_in_this_method": false, "net_moment_μB_per_formula_unit": 0.0, "formation_energy_with_spin_orbit_eV_per_atom": -2.101, "band_gap_with_spin_orbit_eV": 0.0, "states_at_fermi_level_with_spin_orbit_per_eV_per_atom": 0.11, "dimensions_of_bonding": 3, "is_polar": true, "nearest_neighbours_Å": {"P–O": 1.5, "Fe–O": 1.91, "Sb–O": 2.07}, "neighbours": {"Fe1 and Fe3": "6 O at 1.91 to 2.16 Å [FeO₆ octahedron, uneven bonds, angles 68 to 118°]", "Fe2": "6 O (2 at 1.97, 2 at 2.19 and 2 at 2.25 Å) [FeO₆ octahedron, uneven bonds, angles 64 to 110°]", "Sb": "6 O (1 at 2.07, 3 at 2.13 and 2 at 2.18 Å) [SbO₆ octahedron, angles 66 to 115°]", "P1, P2, P3 and P4": "4 O at 1.50 to 1.58 Å", "O1, O2, O3, O4, O6 and O8": "1 P at 1.50 to 1.52 Å and 1 Fe at 1.91 to 1.97 Å (P–O–Fe 135 to 141°)", "O5 and O7": "1 P at 1.53 Å and 1 Sb at 2.07 to 2.13 Å (P–O–Sb 128 to 139°)", "O9 and O11": "1 P at 1.56 to 1.58 Å and 2 Fe at 2.08 to 2.16 Å", "O10 and O12": "1 P at 1.57 to 1.58 Å, 1 Sb at 2.13 to 2.18 Å and 1 Fe at 2.19 to 2.25 Å"}, "shortest_distances_of_other_pairs_Å": {"Fe–Fe": 3.85, "Fe–Sb": 3.89}, "lowest_mixture_of_other_formulas": [{"formula": "Fe7(PO4)6", "space_group": "P-1", "share_of_atoms": 0.617, "formation_energy_eV_per_atom": -2.199, "structure_is_from": "the Materials Project"}, {"formula": "FeSb3(PO4)6", "space_group": "R3", "share_of_atoms": 0.283, "formation_energy_eV_per_atom": -2.158, "structure_is_from": "Alexandria"}, {"formula": "SbPO4", "space_group": "P2_1/m", "share_of_atoms": 0.1, "formation_energy_eV_per_atom": -2.124, "structure_is_from": "the Materials Project"}], "energy_above_that_mixture_meV_per_atom": 76}, "notes_on_the_results": {"notes": ["Through their 6 O, Fe1 and Fe3 each share an edge with 1 P, and corners with 4 Fe (Fe–O–Fe 131 to 132°) and 4 P. Through its 6 O, Fe2 shares an edge with 1 P, and corners with 4 Sb and 4 P. Through its 6 O, Sb shares an edge with 1 P, and corners with 4 Fe and 4 P. Through its 4 O, each P shares edges with 0 to 1 Fe and 0 to 1 Sb, and corners with 2 to 4 Fe and 0 to 2 Sb.", "No other structure of this formula was found to lie lower.", "The magnetic order is undecided, since the lowest states are too close to rank with confidence.", "Occupations of the d shells' natural orbitals, out of 1 for each spin, with U = 2.5 eV on Fe: Fe1, majority 1.00 × 2, 0.99 × 3 and minority 0.23, 0.20, 0.11 × 2, 0.08; Fe2, majority 1.00 × 3, 0.99, 0.98 and minority 0.94, 0.12, 0.06, 0.04 × 2; Fe3, majority 1.00 × 2, 0.99 × 3 and minority 0.23, 0.20, 0.11, 0.10, 0.09.", "The electrons with a U may settle in several states, and this is the lowest that a search found in this cell.", "Its Fermi level lies about 0.7 eV above a gap of about 0.9 eV, with 4 electrons between them for every 48 atoms.", "The crystal comes out as a metal with its U, which suits insulators: a U favours moments, and an order of charges or orbitals that would open a gap can be missed."]}, "run_times": {"relaxation_and_ground_state": ["The learned potential PET-OMat, first guess at the structure, which DFT may not use (24 atoms): 14 s on 4 vCPUs (AMD EPYC).", "r²SCAN+U single point, 3 runs (24 atoms, 36 k-points, spin-polarised): 39 to 50 s each on 4 vCPUs (AMD EPYC), summing to 2.1 min.", "r²SCAN+U single point, 33 runs: from 12 s (48 atoms, 12 k-points, spin-polarised, light settings) to 90 s (48 atoms, 160 k-points, spin-polarised) on 16 vCPUs (AMD EPYC), summing to 21 min.", "r²SCAN+U search for the lowest filling of the orbitals (24 atoms, 12 k-points, spin-polarised, light settings): 2.9 min on 4 vCPUs (AMD EPYC).", "r²SCAN+U search for the lowest filling of the orbitals (48 atoms, 9 k-points, spin-polarised, light settings): 30 s on 16 vCPUs (AMD EPYC).", "r²SCAN+U relaxation, 5 runs: from 20 s (24 atoms, 150 k-points, 2 steps) to 91 s (48 atoms, 64 k-points, spin-polarised, 6 steps) on 16 vCPUs (AMD EPYC), summing to 5.4 min.", "r²SCAN+U single point with band energies (48 atoms, 160 k-points, bands at 139 k-points, spin-polarised): 3.7 min on 16 vCPUs (AMD EPYC).", "r²SCAN+U single point with density of states (48 atoms, 36 k-points, 288-point k-mesh for the density of states, spin-polarised): 94 s on 16 vCPUs (AMD EPYC).", "r²SCAN+U+SOC single point with density of states (48 atoms, 36 k-points, 288-point k-mesh for the density of states): 4.2 min on 16 vCPUs (AMD EPYC).", "Together these used 10 vCPU-hours."]}}